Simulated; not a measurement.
{"formula": "Fe5NiRh6", "space_group": "Cmmm", "property": "Bader charges", "method": {"name": "r²SCAN, with Bader's analysis of the density", "program": "our DFT code", "known_error": "In our tests on over 100 crystals, our DFT code's and VASP's mean charges of an element differed by 0.01 e in the median, and by about 0.3 e at most, in perchlorates, where our DFT code's match a calculation with all the electrons."}, "notes": ["A Bader charge is not an oxidation state: in a salt it's usually smaller, and in an alloy it also counts how the atoms share the space.", "Our own script averages the atoms' charges, and gives any maximum of the density on a bond between two like atoms of a non-metal or metalloid to those atoms.", "Electrons between the atoms, as in an electride, count as an atom's unless the density has a maximum there.", "The remaining notes are on the crystal's structure and ground state.", "r²SCAN can give a metal moments that are too large, or that the real one lacks, and can choose the wrong order."], "caution": "The crystal's structure or ground state is in some doubt; see the notes after the results.", "values": {"mean_charges_e": {"Fe": 0.7, "Ni": 0.16, "Rh": -0.61}, "mean_basin_volumes_Å3": {"Fe": 10.2, "Ni": 11.0, "Rh": 16.3}}, "structure": {"cell": {"a": 4.21, "b": 12.651, "c": 5.984}, "sites": [["Fe", "2a", 0, 0, 0], ["Fe", "4i", 0, 0.3333, 0], ["Fe", "4j", 0, 0.3379, 0.5], ["Ni", "2d", 0, 0, 0.5], ["Rh", "4l", 0, 0.5, 0.2436], ["Rh", "8n", 0, 0.1688, 0.2498]], "relaxed_in": "r²SCAN", "starting_structure": "a calculated one from the Alexandria database"}, "ground_state": {"method": "r²SCAN", "program": "our DFT code", "energy_above_hull_meV_per_atom": 0, "magnetic_order": "ferromagnetic"}, "notes_on_the_results": {"notes": ["The remaining notes are on the crystal's structure and ground state.", "The crystal's relaxation moved far from the starting structure.", "The ground state leaves out spin–orbit coupling, which is strong on Rh, and can change or remove the moments, and with them the order and any gap."]}, "run_times": {"this_property": ["Our DFT code, r²SCAN single point with Bader charges (12 atoms, 540 k-points, spin-polarised): 17 min on 16 vCPUs (Intel Xeon)."]}}